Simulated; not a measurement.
{"series": "recombinative desorption, as the cover of the other sites changes (reaction: CH₃* + H* → CH₄(g); crystal: Si; face: (001)-2×1 with rebonded SB steps; at the two atoms of the upper terrace's last dimer (Si–CH₃ and Ge–H))", "what_changes": "the cover of the other sites", "about": "These values are gathered from the members' own records, and the series may have further members that aren't given here. A pair of members is compared in the methods that have both. The methods disagree on it if two put it in opposite orders, each by more than any stated margin, and it's otherwise too close to tell if one is within that margin. Signs are counted likewise. A percentage is null where the mean size is within the margin. Agreement between methods doesn't show that they're right.", "quantities": [{"quantity": "the barrier from the lowest earlier minimum on the surface to the saddle, in eV", "methods_and_checks": [{"for": ["H"], "about": "Plane-wave PAW DFT on slabs in the DFT code, with no zero-point terms. A learned potential proposed the structures, r²SCAN+rVV10 converged them, and any other method is a single point on those. This sort of step missed our check against measurements. Against 6 measured barriers to the desorption of H₂ from Si, Ge and diamond, and of HCl and HBr from Ge, with zero-point terms added and the lowest of our mechanisms for each, r²SCAN+rVV10 was off by 0.33 eV on average (15% of their mean size), and too high in 4. On the same structures the error was 0.34 eV (15%) in HSE06-D3(BJ), 0.43 eV (19%) in rev-vdW-DF2, 0.49 eV (21%) in RPBE. Of 8 differences over 0.3 eV between those cases, r²SCAN+rVV10 had the right sign in 8, and was off by 0.63 eV (39%) on average. Most of the references rest on desorption peaks with an assumed prefactor, and are uncertain by about 15%. The largest misses, on diamond, are each for one mechanism. RPBE has no dispersion term, so can put a state that dispersion binds, as it does a large adsorbed molecule, far too high. The methods' agreement is therefore also counted without it. A value “on a cluster” is a hybrid's on the slab, corrected to the named method on a cluster that is cut from it, and so isn't independent of that hybrid's."}, {"for": ["none"], "about": "Plane-wave PAW DFT on slabs in the DFT code, with no zero-point terms. A learned potential proposed the structures, r²SCAN+rVV10 converged them, and any other method is a single point on those. This sort of step missed our check against measurements. Against 6 measured barriers to the desorption of H₂ from Si, Ge and diamond, and of HCl and HBr from Ge, with zero-point terms added and the lowest of our mechanisms for each, r²SCAN+rVV10 was off by 0.33 eV on average (15% of their mean size), and too high in 4. On the same structures the error was 0.34 eV (15%) in HSE06-D3(BJ), 0.43 eV (19%) in rev-vdW-DF2, 0.49 eV (21%) in RPBE. Of 8 differences over 0.3 eV between those cases, r²SCAN+rVV10 had the right sign in 8, and was off by 0.63 eV (39%) on average. Most of the references rest on desorption peaks with an assumed prefactor, and are uncertain by about 15%. The largest misses, on diamond, are each for one mechanism. RPBE has no dispersion term, so can put a state that dispersion binds, as it does a large adsorbed molecule, far too high. The methods' agreement is therefore also counted without it."}], "members": [{"member": "H", "r²SCAN+rVV10": 2.51, "CCSD(T) on a cluster": 2.76, "HSE06-D3(BJ)": 2.54, "rev-vdW-DF2": 2.31, "RPBE": 2.34, "ωB97M-V on a cluster": 2.8}, {"member": "none", "note": "Its own record lists a doubt.", "r²SCAN+rVV10": 2.49, "HSE06-D3(BJ)": 2.53, "rev-vdW-DF2": 2.27, "RPBE": 2.3}], "agreement": {"margin": 0.03, "all methods but CCSD(T) on a cluster and RPBE and ωB97M-V on a cluster": {"on_each_member's_sign": {"agree": 2, "disagree": 0}, "on_each_pair's_order": {"agree": 0, "disagree": 0, "too_close_to_tell": 1}}, "all methods": {"on_each_member's_sign": {"agree": 2, "disagree": 0}, "on_each_pair's_order": {"agree": 0, "disagree": 0, "too_close_to_tell": 1}}, "HSE06-D3(BJ) against r²SCAN+rVV10": {"on_each_member's_sign": {"agree": 2, "disagree": 0}, "on_each_pair's_order": {"agree": 0, "disagree": 0, "too_close_to_tell": 1}, "mean_difference": 0.035, "mean_absolute_difference_as_percent_of_the_mean_size": 1.4, "mean_absolute_difference_in_changes_between_members_as_percent_of_their_mean_size": null}, "rev-vdW-DF2 against r²SCAN+rVV10": {"on_each_member's_sign": {"agree": 2, "disagree": 0}, "on_each_pair's_order": {"agree": 0, "disagree": 0, "too_close_to_tell": 1}, "mean_difference": -0.21, "mean_absolute_difference_as_percent_of_the_mean_size": 8.4, "mean_absolute_difference_in_changes_between_members_as_percent_of_their_mean_size": null}, "RPBE against r²SCAN+rVV10": {"on_each_member's_sign": {"agree": 2, "disagree": 0}, "on_each_pair's_order": {"agree": 0, "disagree": 0, "too_close_to_tell": 1}, "mean_difference": -0.18, "mean_absolute_difference_as_percent_of_the_mean_size": 7.2, "mean_absolute_difference_in_changes_between_members_as_percent_of_their_mean_size": null}}}, {"quantity": "the largest rise on the whole way from the reactants to the products, any desorption included, in eV", "methods_and_checks": [{"for": ["H"], "about": "Plane-wave PAW DFT on slabs in the DFT code, with no zero-point terms. A learned potential proposed the structures, r²SCAN+rVV10 converged them, and any other method is a single point on those. This sort of step missed our check against measurements. Against 6 measured barriers to the desorption of H₂ from Si, Ge and diamond, and of HCl and HBr from Ge, with zero-point terms added and the lowest of our mechanisms for each, r²SCAN+rVV10 was off by 0.33 eV on average (15% of their mean size), and too high in 4. On the same structures the error was 0.34 eV (15%) in HSE06-D3(BJ), 0.43 eV (19%) in rev-vdW-DF2, 0.49 eV (21%) in RPBE. Of 8 differences over 0.3 eV between those cases, r²SCAN+rVV10 had the right sign in 8, and was off by 0.63 eV (39%) on average. Most of the references rest on desorption peaks with an assumed prefactor, and are uncertain by about 15%. The largest misses, on diamond, are each for one mechanism. RPBE has no dispersion term, so can put a state that dispersion binds, as it does a large adsorbed molecule, far too high. The methods' agreement is therefore also counted without it. A value “on a cluster” is a hybrid's on the slab, corrected to the named method on a cluster that is cut from it, and so isn't independent of that hybrid's."}, {"for": ["none"], "about": "Plane-wave PAW DFT on slabs in the DFT code, with no zero-point terms. A learned potential proposed the structures, r²SCAN+rVV10 converged them, and any other method is a single point on those. This sort of step missed our check against measurements. Against 6 measured barriers to the desorption of H₂ from Si, Ge and diamond, and of HCl and HBr from Ge, with zero-point terms added and the lowest of our mechanisms for each, r²SCAN+rVV10 was off by 0.33 eV on average (15% of their mean size), and too high in 4. On the same structures the error was 0.34 eV (15%) in HSE06-D3(BJ), 0.43 eV (19%) in rev-vdW-DF2, 0.49 eV (21%) in RPBE. Of 8 differences over 0.3 eV between those cases, r²SCAN+rVV10 had the right sign in 8, and was off by 0.63 eV (39%) on average. Most of the references rest on desorption peaks with an assumed prefactor, and are uncertain by about 15%. The largest misses, on diamond, are each for one mechanism. RPBE has no dispersion term, so can put a state that dispersion binds, as it does a large adsorbed molecule, far too high. The methods' agreement is therefore also counted without it."}], "members": [{"member": "H", "r²SCAN+rVV10": 2.51, "CCSD(T) on a cluster": 2.76, "HSE06-D3(BJ)": 2.54, "rev-vdW-DF2": 2.31, "RPBE": 2.34, "ωB97M-V on a cluster": 2.8}, {"member": "none", "note": "Its own record lists a doubt.", "r²SCAN+rVV10": 2.49, "HSE06-D3(BJ)": 2.53, "rev-vdW-DF2": 2.27, "RPBE": 2.3}], "agreement": {"margin": 0.03, "all methods but CCSD(T) on a cluster and RPBE and ωB97M-V on a cluster": {"on_each_member's_sign": {"agree": 2, "disagree": 0}, "on_each_pair's_order": {"agree": 0, "disagree": 0, "too_close_to_tell": 1}}, "all methods": {"on_each_member's_sign": {"agree": 2, "disagree": 0}, "on_each_pair's_order": {"agree": 0, "disagree": 0, "too_close_to_tell": 1}}, "HSE06-D3(BJ) against r²SCAN+rVV10": {"on_each_member's_sign": {"agree": 2, "disagree": 0}, "on_each_pair's_order": {"agree": 0, "disagree": 0, "too_close_to_tell": 1}, "mean_difference": 0.035, "mean_absolute_difference_as_percent_of_the_mean_size": 1.4, "mean_absolute_difference_in_changes_between_members_as_percent_of_their_mean_size": null}, "rev-vdW-DF2 against r²SCAN+rVV10": {"on_each_member's_sign": {"agree": 2, "disagree": 0}, "on_each_pair's_order": {"agree": 0, "disagree": 0, "too_close_to_tell": 1}, "mean_difference": -0.21, "mean_absolute_difference_as_percent_of_the_mean_size": 8.4, "mean_absolute_difference_in_changes_between_members_as_percent_of_their_mean_size": null}, "RPBE against r²SCAN+rVV10": {"on_each_member's_sign": {"agree": 2, "disagree": 0}, "on_each_pair's_order": {"agree": 0, "disagree": 0, "too_close_to_tell": 1}, "mean_difference": -0.18, "mean_absolute_difference_as_percent_of_the_mean_size": 7.2, "mean_absolute_difference_in_changes_between_members_as_percent_of_their_mean_size": null}}}, {"quantity": "the reaction energy, in eV", "methods_and_checks": [{"for": ["H"], "about": "Plane-wave PAW DFT on slabs in the DFT code, with no zero-point terms. A learned potential proposed the structures, r²SCAN+rVV10 converged them, and any other method is a single point on those. This sort of step missed our check against measurements. Against 6 measured barriers to the desorption of H₂ from Si, Ge and diamond, and of HCl and HBr from Ge, with zero-point terms added and the lowest of our mechanisms for each, r²SCAN+rVV10 was off by 0.33 eV on average (15% of their mean size), and too high in 4. On the same structures the error was 0.34 eV (15%) in HSE06-D3(BJ), 0.43 eV (19%) in rev-vdW-DF2, 0.49 eV (21%) in RPBE. Of 8 differences over 0.3 eV between those cases, r²SCAN+rVV10 had the right sign in 8, and was off by 0.63 eV (39%) on average. Most of the references rest on desorption peaks with an assumed prefactor, and are uncertain by about 15%. The largest misses, on diamond, are each for one mechanism. RPBE has no dispersion term, so can put a state that dispersion binds, as it does a large adsorbed molecule, far too high. The methods' agreement is therefore also counted without it. A value “on a cluster” is a hybrid's on the slab, corrected to the named method on a cluster that is cut from it, and so isn't independent of that hybrid's."}, {"for": ["none"], "about": "Plane-wave PAW DFT on slabs in the DFT code, with no zero-point terms. A learned potential proposed the structures, r²SCAN+rVV10 converged them, and any other method is a single point on those. This sort of step missed our check against measurements. Against 6 measured barriers to the desorption of H₂ from Si, Ge and diamond, and of HCl and HBr from Ge, with zero-point terms added and the lowest of our mechanisms for each, r²SCAN+rVV10 was off by 0.33 eV on average (15% of their mean size), and too high in 4. On the same structures the error was 0.34 eV (15%) in HSE06-D3(BJ), 0.43 eV (19%) in rev-vdW-DF2, 0.49 eV (21%) in RPBE. Of 8 differences over 0.3 eV between those cases, r²SCAN+rVV10 had the right sign in 8, and was off by 0.63 eV (39%) on average. Most of the references rest on desorption peaks with an assumed prefactor, and are uncertain by about 15%. The largest misses, on diamond, are each for one mechanism. RPBE has no dispersion term, so can put a state that dispersion binds, as it does a large adsorbed molecule, far too high. The methods' agreement is therefore also counted without it."}], "members": [{"member": "H", "r²SCAN+rVV10": 1.56, "CCSD(T) on a cluster": 1.54, "HSE06-D3(BJ)": 1.56, "rev-vdW-DF2": 1.28, "RPBE": 0.99, "ωB97M-V on a cluster": 1.69}, {"member": "none", "note": "Its own record lists a doubt.", "r²SCAN+rVV10": 1.35, "HSE06-D3(BJ)": 1.36, "rev-vdW-DF2": 1.05, "RPBE": 0.75}], "agreement": {"margin": 0.03, "all methods but CCSD(T) on a cluster and RPBE and ωB97M-V on a cluster": {"on_each_member's_sign": {"agree": 2, "disagree": 0}, "on_each_pair's_order": {"agree": 1, "disagree": 0}}, "all methods": {"on_each_member's_sign": {"agree": 2, "disagree": 0}, "on_each_pair's_order": {"agree": 1, "disagree": 0}}, "HSE06-D3(BJ) against r²SCAN+rVV10": {"on_each_member's_sign": {"agree": 2, "disagree": 0}, "on_each_pair's_order": {"agree": 1, "disagree": 0}, "mean_difference": 0.005, "mean_absolute_difference_as_percent_of_the_mean_size": 0.3, "mean_absolute_difference_in_changes_between_members_as_percent_of_their_mean_size": 4.8}, "rev-vdW-DF2 against r²SCAN+rVV10": {"on_each_member's_sign": {"agree": 2, "disagree": 0}, "on_each_pair's_order": {"agree": 1, "disagree": 0}, "mean_difference": -0.29, "mean_absolute_difference_as_percent_of_the_mean_size": 19.9, "mean_absolute_difference_in_changes_between_members_as_percent_of_their_mean_size": 9.5}, "RPBE against r²SCAN+rVV10": {"on_each_member's_sign": {"agree": 2, "disagree": 0}, "on_each_pair's_order": {"agree": 1, "disagree": 0}, "mean_difference": -0.585, "mean_absolute_difference_as_percent_of_the_mean_size": 40.2, "mean_absolute_difference_in_changes_between_members_as_percent_of_their_mean_size": 14.3}}}]}